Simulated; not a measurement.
{"material": "amorphous Sn₅₃Zn₃₉In₈ oxide", "family": "amorphous oxide semiconductors", "design": {"base": "Sn", "second": "Zn", "second_percent": 39, "third": "In", "third_percent": 8, "fourth": null, "fourth_percent": 0}, "nominal_atomic_percent": {"In": 3.11, "O": 61.09, "Sn": 20.62, "Zn": 15.18}, "method": "One cell of this glass, which learned potentials quenched from the melt and DFT then relaxed. One cell's values scatter about the glass's. Springs kept the hot anions from pairing. So fast a quench leaves more disorder than a real glass has, and the composition may really crystallise or unmix. VASP then calculated the cells in r²SCAN+rVV10 at one k-point, without spin. A cell counts as relaxed if no force is over 0.15 eV/Å. A learned potential proposes how the ions follow a strain or a field, and directions in which it slides are pinned. That can leave one cell's modulus a fifth too high. The moduli are Voigt's averages, an upper bound. Neighbours are counted within 1.32 times the cation's usual distance to its three nearest anions, and their means are over the cations. The mean bond length averages each kind of bond's median. The formation energy is from the elements' crystals and molecules, whose runs had their own cutoff and k-meshes, with no correction. The electrons' responses are plain r²SCAN's. ε∞ is from our DFT code, by perturbation theory on a 3×3×3 mesh, with the cells as VASP had relaxed them. The ions' part of κ is VASP's, with Born charges from a finite field at one k-point. The spectrum is VASP's, of independent electrons on a 3×3×3 mesh, with the empty bands raised by HSE06's shift. Tauc's line is fitted where α is 30,000 to 200,000 per cm, and no gap is given where it ends well below the cells' lowest transitions. The index is at 633 nm, from our DFT code's ε∞, with that spectrum's dispersion.", "check_against_measurements": {"summary": "Against measurements on dense films and bulk glasses of oxides and oxynitrides, this method's mean error, and its root-mean-square error in a change, were: density 1% low and 5% (45 cases); Young's modulus 18% low and 21% (29 cases); index 1% high and 3% (34 cases); dielectric constant κ 3% low and 37% (76 cases); Tauc gap 13% low and 23% (31 cases, and 1 with no value). Over amorphous materials of all sorts, they were 1% high and 2% for 50 bond lengths, and 1% high and 13% for 53 coordination numbers. No formation energy or thermal conductivity was compared. Those cases had ε∞ from VASP's finite field at one k-point, so the index and κ with our DFT code's ε∞ haven't been compared with measurements.", "properties": {"density": {"bar": "met", "least_change_taken_as_resolved": "12%"}, "Young's modulus": {"bar": "missed, with an error in a change of 21% (23% among films), against a bar of 11% and 64% for predicting no change", "least_change_taken_as_resolved": "26%"}, "refractive index": {"bar": "missed, with an error in a change of 4.1% among films, against a bar of 3.5% and 19% for predicting no change", "least_change_taken_as_resolved": "7%"}, "dielectric constant κ": {"bar": "missed, with an error in a change of 37% (45% among films), against a bar of 15% and 90% for predicting no change", "least_change_taken_as_resolved": "57%"}, "mean bond length": {"bar": "missed, with an error in a change of 2.7% among films, against a bar of 2% and 22% for predicting no change", "least_change_taken_as_resolved": "4%"}, "mean coordination number": {"bar": "missed, with an error in a change of 13% (15% among films), against a bar of 10% and 69% for predicting no change", "least_change_taken_as_resolved": "17%"}}}, "atoms_in_the_cell": {"In": 4, "O": 61, "Sn": 20, "Zn": 15}, "density_g_per_cm3": 6.49, "youngs_modulus_gpa": 126.076, "mean_coordination": 5.359, "mean_bond_length_angstrom": 2.058, "formation_energy_ev_per_atom": -1.721, "static_dielectric_constant": 15.265, "refractive_index": 2.168, "bulk_modulus_gpa": 112.327, "shear_modulus_gpa": 48.013, "electronic_dielectric_constant": 4.405, "hse06_gap_between_levels_at_gamma_ev": 2.031, "failures": [], "structure_from_the_learned_potential": {"cubic_cell_side_angstrom": 10.706, "positions_angstrom": {"In": [[3.194, 1.577, 5.775], [4.535, 9.076, 5.146], [8.253, 1.585, 1.484], [5.781, 9.926, 2.161]], "O": [[7.029, 8.494, 3.152], [1.585, 6.991, 8.683], [7.054, 10.558, 7.816], [6.822, 5.456, 9.845], [9.856, 1.552, 8.025], [3.68, 8.707, 9.033], [10.291, 6.11, 1.263], [4.74, 2.607, 4.931], [7.473, 7.337, 0.709], [2.762, 8.661, 6.276], [4.241, 10.28, 3.528], [5.448, 4.827, 3.782], [4.162, 0.231, 0.848], [0.091, 9.53, 6.929], [10.103, 8.444, 4.21], [4.729, 7.416, 3.834], [6.777, 2.763, 8.932], [9.893, 6.474, 9.457], [7.177, 10.544, 0.723], [1.635, 1.932, 9.963], [2.159, 7.443, 0.788], [6.652, 0.977, 3.284], [9.299, 4.236, 7.067], [1.898, 0.782, 4.264], [1.777, 1.576, 7.212], [1.458, 2.037, 1.995], [4.224, 3.497, 10.154], [2.595, 5.19, 2.95], [6.556, 2.715, 1.231], [5.225, 8.014, 6.885], [9.942, 1.959, 5.298], [9.375, 0.683, 3.135], [1.678, 4.434, 0.282], [1.823, 7.548, 3.758], [7.588, 6.118, 4.947], [7.71, 5.297, 2.109], [4.566, 8.368, 1.084], [10.369, 5.674, 3.986], [1.876, 9.956, 1.768], [1.22, 9.797, 9.846], [6.143, 5.031, 6.966], [1.304, 3.465, 5.034], [8.508, 7.721, 6.928], [9.314, 9.412, 9.103], [4.396, 6.111, 8.999], [4.346, 3.057, 7.503], [7.286, 2.236, 6.322], [8.181, 10.152, 5.304], [0.589, 6.69, 6.155], [9.609, 8.977, 1.417], [3.197, 5.72, 6.053], [9.376, 3.841, 10.335], [7.744, 3.27, 4.039], [1.167, 4.205, 8.008], [4.732, 5.828, 1.324], [6.446, 8.455, 9.471], [4.912, 0.711, 9.071], [9.939, 3.128, 2.249], [9.89, 1.161, 0.293], [4.045, 2.536, 2.238], [4.697, 0.09, 6.492]], "Sn": [[5.867, 1.606, 7.503], [0.953, 6.178, 10.482], [3.367, 6.967, 2.414], [5.483, 4.329, 8.796], [0.334, 2.858, 0.441], [2.944, 9.366, 0.124], [3.301, 7.1, 7.584], [0.212, 2.867, 6.84], [5.569, 6.956, 10.551], [1.583, 5.463, 4.692], [6.523, 6.474, 3.274], [8.18, 9.031, 10.655], [0.989, 8.572, 5.398], [8.554, 5.601, 0.261], [5.809, 2.933, 3.157], [2.991, 0.802, 2.472], [0.335, 2.032, 3.647], [5.312, 9.61, 8.288], [8.746, 9.698, 7.155], [8.078, 1.332, 4.72]], "Zn": [[3.449, 4.128, 1.228], [5.175, 1.819, 0.037], [9.065, 4.528, 3.23], [10.654, 7.36, 2.644], [2.662, 3.088, 8.812], [6.834, 6.839, 6.761], [0.188, 10.33, 0.877], [0.757, 0.688, 8.771], [0.319, 8.502, 8.675], [9.347, 6.858, 5.305], [8.734, 9.465, 3.307], [4.681, 4.471, 5.63], [10.533, 5.662, 7.756], [7.679, 4.195, 5.9], [8.676, 2.927, 8.708]]}}, "structure_relaxed_by_dft": {"cubic_cell_side_angstrom": 10.702, "positions_angstrom": {"In": [[3.19, 1.575, 5.768], [4.548, 9.067, 5.144], [8.251, 1.61, 1.477], [5.781, 9.934, 2.163]], "O": [[7.018, 8.489, 3.149], [1.589, 6.969, 8.68], [7.055, 10.557, 7.827], [6.818, 5.453, 9.848], [9.839, 1.525, 8.008], [3.677, 8.706, 9.025], [10.294, 6.105, 1.264], [4.74, 2.603, 4.94], [7.474, 7.335, 0.712], [2.77, 8.656, 6.266], [4.232, 10.27, 3.53], [5.447, 4.823, 3.789], [4.151, 0.236, 0.842], [0.104, 9.54, 6.933], [10.097, 8.455, 4.211], [4.724, 7.407, 3.84], [6.774, 2.766, 8.933], [9.885, 6.473, 9.452], [7.188, 10.55, 0.731], [1.626, 1.919, 9.946], [2.17, 7.428, 0.771], [6.632, 0.972, 3.295], [9.306, 4.233, 7.045], [1.876, 0.751, 4.272], [1.772, 1.566, 7.202], [1.457, 2.021, 1.992], [4.224, 3.501, 10.159], [2.595, 5.19, 2.956], [6.54, 2.714, 1.236], [5.226, 8.007, 6.888], [9.942, 1.931, 5.3], [9.365, 0.684, 3.125], [1.681, 4.42, 0.285], [1.823, 7.565, 3.739], [7.586, 6.122, 4.943], [7.709, 5.291, 2.104], [4.561, 8.372, 1.088], [10.365, 5.683, 3.993], [1.873, 9.936, 1.77], [1.217, 9.776, 9.84], [6.143, 5.035, 6.971], [1.296, 3.462, 5.018], [8.511, 7.74, 6.931], [9.315, 9.406, 9.107], [4.394, 6.113, 9.0], [4.342, 3.06, 7.504], [7.288, 2.235, 6.325], [8.163, 10.152, 5.312], [0.605, 6.721, 6.15], [9.614, 8.957, 1.415], [3.191, 5.716, 6.055], [9.375, 3.833, 10.332], [7.746, 3.259, 4.029], [1.163, 4.191, 8.006], [4.748, 5.835, 1.343], [6.431, 8.472, 9.483], [4.903, 0.709, 9.07], [9.943, 3.13, 2.248], [9.881, 1.157, 0.286], [4.03, 2.531, 2.259], [4.699, 0.088, 6.487]], "Sn": [[5.867, 1.604, 7.504], [0.959, 6.162, 10.476], [3.364, 6.97, 2.416], [5.479, 4.333, 8.795], [0.341, 2.846, 0.438], [2.942, 9.36, 0.118], [3.3, 7.101, 7.58], [0.207, 2.856, 6.834], [5.569, 6.957, 10.549], [1.575, 5.471, 4.694], [6.515, 6.467, 3.263], [8.175, 9.033, 10.654], [1.0, 8.612, 5.378], [8.556, 5.602, 0.257], [5.799, 2.93, 3.164], [2.985, 0.788, 2.473], [0.327, 2.022, 3.642], [5.307, 9.61, 8.278], [8.756, 9.725, 7.162], [8.069, 1.332, 4.719]], "Zn": [[3.446, 4.124, 1.246], [5.176, 1.819, 0.034], [9.069, 4.537, 3.234], [10.659, 7.396, 2.62], [2.671, 3.076, 8.809], [6.844, 6.841, 6.76], [0.184, 10.322, 0.873], [0.761, 0.659, 8.747], [0.312, 8.476, 8.669], [9.342, 6.876, 5.304], [8.723, 9.462, 3.301], [4.678, 4.479, 5.629], [10.528, 5.669, 7.736], [7.677, 4.205, 5.893], [8.674, 2.912, 8.708]]}}, "run_times": ["r²SCAN response to a field in our DFT code, 4 runs (98 to 100 atoms): 27 to 32 s each on one H100."]}